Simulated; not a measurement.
{"material": "amorphous Zr₅₁Nb₄₉ oxide", "family": "amorphous high-κ oxides", "design": {"base": "Zr", "second": "Nb", "second_percent": 49, "third": null, "third_percent": 0, "fourth": null, "fourth_percent": 0, "nitrogen": 0}, "nominal_atomic_percent": {"Nb": 15.1, "O": 69.18, "Zr": 15.72}, "method": "One cell of this glass, which learned potentials quenched from the melt and DFT then relaxed. One cell's values scatter about the glass's. Springs kept the hot anions from pairing. So fast a quench leaves more disorder than a real glass has, and the composition may really crystallise or unmix. VASP then calculated the cells in r²SCAN+rVV10 at one k-point, without spin. A cell counts as relaxed if no force is over 0.15 eV/Å. A learned potential proposes how the ions follow a strain or a field, and directions in which it slides are pinned. That can leave one cell's modulus a fifth too high. The moduli are Voigt's averages, an upper bound. Neighbours are counted within 1.32 times the cation's usual distance to its three nearest anions, and their means are over the cations. The mean bond length averages each kind of bond's median. The formation energy is from the elements' crystals and molecules, whose runs had their own cutoff and k-meshes, with no correction. The electrons' responses are plain r²SCAN's. The spectrum is of independent electrons on a finer mesh, with the empty bands raised by HSE06's shift. Tauc's line is fitted where α is 30,000 to 200,000 per cm, and no gap is given where it ends well below the cells' lowest transitions. The index is at 633 nm, from ε∞ in a finite field, with that spectrum's dispersion.", "check_against_measurements": {"summary": "Against measurements on dense films and bulk glasses of oxides and oxynitrides, this method's mean error, and its root-mean-square error in a change, were: density 1% low and 5% (45 cases); Young's modulus 18% low and 21% (29 cases); index 1% high and 3% (34 cases); dielectric constant κ 3% low and 37% (76 cases); Tauc gap 13% low and 23% (31 cases, and 1 with no value). Over amorphous materials of all sorts, they were 1% high and 2% for 50 bond lengths, and 1% high and 13% for 53 coordination numbers. No formation energy or thermal conductivity was compared.", "properties": {"density": {"bar": "met", "least_change_taken_as_resolved": "12%"}, "Young's modulus": {"bar": "missed, with an error in a change of 21% (23% among films), against a bar of 11% and 64% for predicting no change", "least_change_taken_as_resolved": "26%"}, "refractive index": {"bar": "missed, with an error in a change of 4.1% among films, against a bar of 3.5% and 19% for predicting no change", "least_change_taken_as_resolved": "7%"}, "dielectric constant κ": {"bar": "missed, with an error in a change of 37% (45% among films), against a bar of 15% and 90% for predicting no change", "least_change_taken_as_resolved": "57%"}, "Tauc gap": {"bar": "missed, with an error in a change of 23%, against a bar of 9% and 39% for predicting no change", "least_change_taken_as_resolved": "26%"}, "mean bond length": {"bar": "missed, with an error in a change of 2.7% among films, against a bar of 2% and 22% for predicting no change", "least_change_taken_as_resolved": "4%"}, "mean coordination number": {"bar": "missed, with an error in a change of 13% (15% among films), against a bar of 10% and 69% for predicting no change", "least_change_taken_as_resolved": "17%"}}}, "known_limit": "In the comparison with measurements, five of nine films with much La or Zr had a calculated κ of 1.6 to 1.8 times the measured one, though two of LaLuO₃ had a third too little. So a rise in κ that comes from adding either may not be real.", "atoms_in_the_cell": {"Nb": 14, "O": 67, "Zr": 16}, "density_g_per_cm3": 5.087, "youngs_modulus_gpa": 120.969, "mean_coordination": 6.4, "mean_bond_length_angstrom": 2.079, "formation_energy_ev_per_atom": -3.268, "bulk_modulus_gpa": 100.98, "shear_modulus_gpa": 46.514, "failures": [], "structure_from_the_learned_potential": {"cubic_cell_side_angstrom": 10.783, "positions_angstrom": {"Nb": [[3.035, 5.983, 4.789], [7.688, 4.66, 6.293], [2.552, 0.554, 2.549], [10.455, 2.734, 4.314], [4.693, 10.52, 7.525], [5.531, 0.436, 3.953], [2.636, 3.957, 8.824], [7.801, 0.949, 9.684], [7.414, 4.55, 2.718], [8.25, 1.455, 2.472], [9.84, 8.617, 6.788], [1.958, 9.954, 9.852], [5.568, 7.621, 2.814], [0.449, 7.178, 9.626]], "O": [[3.087, 3.644, 7.118], [3.913, 7.281, 1.603], [8.876, 5.779, 2.963], [1.642, 2.057, 3.607], [9.578, 1.658, 5.879], [10.577, 7.101, 7.716], [5.961, 4.082, 10.609], [7.131, 2.955, 6.613], [0.73, 3.159, 8.386], [4.914, 2.07, 4.498], [6.706, 2.778, 2.117], [2.589, 2.035, 1.32], [6.393, 8.218, 1.141], [7.366, 1.062, 4.366], [2.564, 7.93, 4.336], [5.767, 10.299, 5.662], [8.682, 1.191, 0.625], [1.633, 0.808, 6.023], [9.098, 0.705, 8.253], [3.788, 5.501, 9.264], [0.348, 9.904, 7.143], [8.363, 9.701, 6.041], [6.514, 0.392, 8.04], [1.044, 5.831, 5.607], [9.511, 4.54, 5.474], [2.189, 5.907, 2.94], [6.902, 6.255, 10.033], [3.545, 6.297, 6.572], [1.323, 0.679, 9.132], [6.918, 4.736, 4.486], [1.299, 6.88, 0.492], [8.93, 4.754, 7.971], [5.932, 1.108, 10.632], [8.217, 8.18, 7.982], [3.892, 4.38, 1.337], [0.802, 3.117, 5.905], [4.858, 7.721, 9.896], [4.721, 6.447, 4.125], [8.784, 7.059, 5.679], [3.356, 0.225, 4.323], [9.683, 6.257, 10.305], [8.69, 4.316, 0.962], [2.181, 8.192, 8.937], [0.056, 7.254, 2.63], [6.577, 6.073, 6.834], [6.92, 10.783, 2.322], [4.03, 1.284, 6.972], [4.833, 9.41, 2.879], [2.516, 9.983, 0.91], [6.201, 5.807, 1.979], [3.896, 10.234, 9.254], [0.923, 4.246, 0.833], [7.266, 9.857, 10.309], [3.581, 2.711, 9.767], [1.421, 9.88, 3.153], [6.835, 8.079, 4.106], [0.084, 8.389, 5.158], [4.538, 0.876, 2.074], [1.298, 5.534, 8.77], [0.213, 4.3, 3.33], [5.628, 8.496, 7.664], [7.707, 2.718, 9.313], [8.719, 3.116, 3.473], [0.209, 9.055, 10.029], [9.984, 1.132, 3.198], [3.086, 4.092, 4.394], [3.329, 9.259, 6.741]], "Zr": [[3.004, 2.298, 5.444], [4.934, 5.899, 0.216], [0.25, 1.375, 7.393], [3.838, 7.439, 8.132], [2.151, 3.881, 2.341], [6.853, 8.125, 9.429], [7.986, 4.61, 9.918], [4.774, 2.626, 0.655], [1.826, 9.616, 5.332], [5.635, 10.117, 0.926], [2.03, 7.87, 2.295], [10.26, 6.431, 4.412], [0.102, 4.811, 7.17], [7.725, 0.897, 6.382], [10.378, 5.571, 1.381], [6.977, 8.035, 6.09]]}}, "structure_relaxed_by_dft": {"cubic_cell_side_angstrom": 10.775, "positions_angstrom": {"Nb": [[3.047, 5.987, 4.788], [7.676, 4.664, 6.293], [2.535, 0.559, 2.536], [10.452, 2.733, 4.315], [4.708, 10.509, 7.515], [5.506, 0.414, 3.921], [2.65, 3.949, 8.819], [7.79, 0.921, 9.684], [7.402, 4.531, 2.712], [8.232, 1.427, 2.481], [9.832, 8.607, 6.78], [1.959, 9.944, 9.839], [5.593, 7.615, 2.83], [0.46, 7.167, 9.613]], "O": [[3.116, 3.657, 7.108], [3.921, 7.278, 1.6], [8.847, 5.787, 2.962], [1.615, 2.074, 3.625], [9.576, 1.677, 5.862], [10.555, 7.089, 7.718], [5.959, 4.07, 10.602], [7.122, 2.953, 6.629], [0.766, 3.173, 8.398], [4.902, 2.064, 4.444], [6.694, 2.758, 2.096], [2.533, 2.023, 1.318], [6.413, 8.201, 1.162], [7.357, 1.048, 4.355], [2.578, 7.932, 4.333], [5.757, 10.274, 5.649], [8.665, 1.148, 0.634], [1.63, 0.813, 6.017], [9.104, 0.729, 8.246], [3.802, 5.512, 9.26], [0.34, 9.902, 7.147], [8.37, 9.708, 6.042], [6.521, 0.385, 8.029], [1.056, 5.826, 5.61], [9.503, 4.54, 5.474], [2.192, 5.913, 2.945], [6.882, 6.237, 10.048], [3.528, 6.299, 6.58], [1.346, 0.688, 9.113], [6.92, 4.707, 4.487], [1.293, 6.898, 0.499], [8.919, 4.739, 7.962], [5.907, 1.075, 10.617], [8.218, 8.181, 7.973], [3.874, 4.369, 1.326], [0.813, 3.127, 5.918], [4.864, 7.755, 9.918], [4.758, 6.462, 4.167], [8.769, 7.058, 5.665], [3.341, 0.219, 4.309], [9.678, 6.244, 10.288], [8.68, 4.312, 0.969], [2.18, 8.18, 8.933], [0.059, 7.257, 2.634], [6.576, 6.088, 6.832], [6.846, 0.009, 2.304], [4.048, 1.279, 6.938], [4.782, 9.384, 2.886], [2.548, 9.962, 0.9], [6.165, 5.783, 2.005], [3.904, 10.204, 9.243], [0.925, 4.265, 0.826], [7.226, 9.84, 10.311], [3.594, 2.699, 9.753], [1.403, 9.882, 3.135], [6.868, 8.136, 4.075], [0.104, 8.362, 5.17], [4.499, 0.859, 2.058], [1.32, 5.547, 8.77], [0.21, 4.324, 3.341], [5.635, 8.497, 7.66], [7.687, 2.694, 9.34], [8.721, 3.109, 3.443], [0.214, 9.061, 10.007], [9.973, 1.121, 3.211], [3.106, 4.1, 4.384], [3.324, 9.26, 6.748]], "Zr": [[3.002, 2.314, 5.444], [4.922, 5.903, 0.226], [0.254, 1.378, 7.397], [3.845, 7.44, 8.134], [2.145, 3.887, 2.338], [6.863, 8.102, 9.427], [7.975, 4.589, 9.911], [4.8, 2.621, 0.647], [1.831, 9.612, 5.328], [5.548, 10.063, 0.883], [2.043, 7.881, 2.29], [10.262, 6.418, 4.401], [0.11, 4.818, 7.173], [7.726, 0.914, 6.368], [10.357, 5.579, 1.388], [6.973, 8.055, 6.07]]}}, "run_times": ["melt and quench on the learned potential PET-MAD-S 1.6 (with VASP's single points, to correct its pressure), 6 runs (97 to 104 atoms): 6,496 to 9,481 s each on 4 vCPUs (AMD EPYC).", "r²SCAN+rVV10 relaxation in VASP, 6 runs (97 to 104 atoms): 423 to 1,156 s each on 16 vCPUs (AMD EPYC, Intel Xeon).", "r²SCAN response to a field in VASP, 4 runs (97 to 104 atoms): 2,808 to 4,206 s each on 16 vCPUs (AMD EPYC).", "r²SCAN+rVV10 force constants in VASP, 4 runs (97 to 104 atoms): 559 to 879 s each on 16 vCPUs (AMD EPYC, Intel Xeon).", "r²SCAN+rVV10 elastic constants in VASP, 6 runs (97 to 104 atoms): 900 to 1,486 s each on 16 vCPUs (AMD EPYC, Intel Xeon).", "HSE06 levels in VASP, 4 runs (97 to 104 atoms): 270 to 340 s each on 16 vCPUs (AMD EPYC, Intel Xeon).", "r²SCAN optical spectrum in VASP, 4 runs (97 to 104 atoms): 710 to 1,347 s each on 16 vCPUs (AMD EPYC)."]}